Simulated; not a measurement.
{"formula": "Li2HfO3", "space_group": "C2/c", "property": "Seebeck coefficient against doping and temperature", "of": {"carriers": "electrons"}, "method": {"name": "Boltzmann equation at a constant relaxation time, on r²SCAN's bands with spin–orbit coupling", "program": "The DFT code and BoltzTraP2 26.3.1", "known_error": "In our only tests with gaps over 1 eV in r²SCAN, on three oxides and TiCoSb, whose gaps reach 2.2 eV, it fell short of all 14 measured coefficients, typically by a third."}, "notes": ["BoltzTraP2 interpolated the bands from 318 k-points that symmetry leaves distinct, and misses further points near the edges by about 2 meV.", "Each mass is that of one parabolic band with as many electrons and the same conductivity or Seebeck coefficient.", "The values without an axis are for grains of all orientations side by side. In so low a symmetry the axes are the conductivity's principal ones, which are found anew at each doping and temperature.", "While one sign of carrier conducts, the coefficient depends on how the relaxation time changes with energy, and not on its length. The second set of values has scattering in proportion to the density of states, which in doped crystals missed measurements by more, nearly always falling short, and sometimes had the wrong sign.", "Doping only moves the Fermi level in the static crystal's bands, which is crude at 10²¹ per cm³. Phonon drag and polarons are left out, and whether the crystal can be so doped or so heated isn't calculated.", "The remaining notes are on the crystal's structure and ground state.", "The gap in r²SCAN is typically 20 to 30% too narrow, by our tests."], "values": {"net_doping_per_cm3": [1e+18, 1e+19, 1e+20, 1e+21], "seebeck_coefficient_microvolt_per_K": {"300 K": [-478, -283, -118, -56], "600 K": [-597, -400, -220, -99], "900 K": [-676, -478, -289, -133]}, "seebeck_coefficient_with_scattering_by_density_of_states_microvolt_per_K": {"300 K": [-422, -230, -68, -18], "600 K": [-511, -314, -129, -31], "900 K": [-573, -375, -185, -54]}, "seebeck_coefficient_by_axis_microvolt_per_K": {"best conducting": {"300 K": [-478, -283, -117, -54], "600 K": [-593, -397, -216, -100], "900 K": [-673, -476, -287, -136]}, "second": {"300 K": [-477, -282, -117, -54], "600 K": [-592, -396, -216, -93], "900 K": [-669, -471, -282, -125]}, "third": {"300 K": [-480, -286, -128, -65], "600 K": [-623, -427, -250, -109], "900 K": [-704, -506, -315, -143]}}, "conductivity_over_relaxation_time_1e18_per_ohm_m_s": {"300 K": [0.038, 0.38, 3.7, 30], "600 K": [0.035, 0.35, 3.4, 29], "900 K": [0.032, 0.32, 3.1, 26]}, "conductivity_over_relaxation_time_by_axis_1e18_per_ohm_m_s": {"best conducting": {"300 K": [0.056, 0.56, 5.4, 41], "600 K": [0.052, 0.51, 5.0, 40], "900 K": [0.046, 0.45, 4.4, 37]}, "second": {"300 K": [0.045, 0.45, 4.3, 34], "600 K": [0.041, 0.41, 4.0, 31], "900 K": [0.036, 0.36, 3.5, 28]}, "third": {"300 K": [0.013, 0.13, 1.2, 16], "600 K": [0.013, 0.13, 1.3, 15], "900 K": [0.013, 0.13, 1.4, 13]}}, "fermi_level_above_the_conduction_band_bottom_eV": {"300 K": [-0.08, -0.01, 0.08, 0.27], "600 K": [-0.22, -0.1, 0.04, 0.25], "900 K": [-0.39, -0.21, -0.02, 0.23]}, "conductivity_mass_in_electron_masses": {"300 K": [0.74, 0.75, 0.77, 0.93], "600 K": [0.8, 0.8, 0.83, 0.99], "900 K": [0.89, 0.89, 0.91, 1.1]}, "seebeck_mass_in_electron_masses": {"300 K": [0.88, 0.89, 0.95, 1.9], "600 K": [1.1, 1.1, 1.2, 1.8], "900 K": [1.4, 1.4, 1.4, 1.7]}, "highest_power_factor_over_relaxation_time_1e10_W_per_m_K2_s": {"300 K": 9.8, "600 K": 28, "900 K": 47}, "doping_at_that_power_factor_per_cm3": {"300 K": 8e+20, "600 K": 8e+20, "900 K": 9e+20}, "seebeck_coefficient_at_that_power_factor_microvolt_per_K": {"300 K": -64, "600 K": -110, "900 K": -140}, "with_a_coefficient_of_at_least_100_microvolt_per_K": {"highest_power_factor_over_relaxation_time_1e10_W_per_m_K2_s": {"300 K": 5.5}, "doping_at_that_power_factor_per_cm3": {"300 K": 2e+20}, "seebeck_coefficient_at_that_power_factor_microvolt_per_K": {"300 K": -100}}, "gap_of_these_bands_eV": 4.91}, "structure": {"cell": {"a": 5.363, "b": 8.967, "c": 5.359, "beta": 112.29}, "sites": [["Li", "4e", 0, 0.2407, 0.25], ["Li", "4e", 0, 0.9249, 0.25], ["Hf", "4e", 0, 0.5913, 0.25], ["O", "4c", 0.25, 0.25, 0], ["O", "8f", 0.2298, 0.4243, 0.5135]], "relaxed_in": "r²SCAN", "starting_structure": "a calculated one from the Materials Cloud three-dimensional crystals database, as copied in the data set Massive Atomic Diversity"}, "ground_state": {"method": "r²SCAN", "program": "dft", "energy_above_hull_meV_per_atom": 0, "magnetic_order": "none"}, "notes_on_the_results": {"notes": ["The bands have a gap of 4.91 eV, against a gap of 4.93 eV without spin–orbit coupling.", "Within 0.3 eV of their bottom, the conduction bands have minima at the zone-boundary point k = (0, 1, 0) (one valley) and at the zone-boundary point k = (0.5, 0.5, −0.5) (2 valleys, 0.16 eV higher). Here k is in the reciprocal axes of the conventional cell. Valleys with a barrier of under 15 meV between them count as one.", "The highest power factor is sought among the dopings of 10¹⁷ to 10²¹ per cm³ that give the coefficient the carriers' own sign, and leave the Fermi level within 0.5 eV of the gap. At 300 K its coefficient is under 100 μV/K in size, so the carriers' own conduction of heat would leave a poor thermoelectric."]}, "run_times": {"this_property": ["r²SCAN+SOC single point with band energies, 3 runs (12 atoms, 84 k-points): from 9 s (bands at 5 k-points) to 30 s (bands at 100 k-points) on 16 vCPUs, summing to 63 s.", "BoltzTraP2, band interpolation and Boltzmann transport (12 atoms, 10 bands, 318 irreducible k-points): 10 s on 4 vCPUs (AMD EPYC).", "BoltzTraP2, band interpolation and search for valleys (12 atoms, 10 bands, 318 irreducible k-points): 6 s on 4 vCPUs (AMD EPYC).", "Together these used 18 vCPU-minutes."]}}